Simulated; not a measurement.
{"material": "amorphous Y₀.₈Si₀.₂O₁.₆ on GaN", "family": "amorphous insulators on GaN and silicon carbide", "design": {"channel": "GaN", "host": "Y", "guest": "Si", "share": 0.2, "nitrogen": 0}, "what": "one periodic stack of amorphous Y₀.₈Si₀.₂O₁.₆ and GaN(0001), with two interfaces", "formula": "Ga120Y32H18N120O73Si8", "method": "Quenched from the melt with the learned potential PET-MAD, and partly relaxed in r²SCAN with the channel's inner planes held. The barriers use this stack's line-up, HSE06 edges for the channel, and dielectric-dependent PBE0 edges for the vibrating glass. The channel is two mirrored halves, whose backs are capped with hydrogen and face each other across a gap.", "check_against_measurements": {"summary": "Barriers for holes were compared with 18 photoemission values from three groups, mostly of simple oxides on GaN. A change of insulator within one group's values was 0.63 eV off, against 1.03 eV for predicting no change, but among the metal oxides alone it was hardly better than predicting no change. Barriers for electrons failed the same check (1.6 eV off, no better than no change), and oxynitrides, the interface's own dipole and the other properties are unchecked.", "properties": {"barrier for holes": {"bar": "missed, with an error in a change of 0.63 eV, where 0.5 was allowed and predicting no change gives 1.03", "least_change_taken_as_resolved": "0.65 eV"}}, "failed": {"barrier for electrons": "an error in a change of 1.63 eV, against a bar of 0.50 and 1.60 for predicting no change"}}, "known_limit": "Against 12 measured cases on GaN and SiC, ten of this method's conduction edges were within about 0.8 eV, as often high as low. MgO's was about 3 eV too low, and that of an oxide of Al and Ti 1.5 eV too high. So a change in the barrier for electrons between insulators was no better than predicting none.", "caveats": ["By our own rule, a cell is partly crystallised if its cations' strongest Bragg peak is over half a perfect crystal's. Glassy ones have 0.15 to 0.4 of it, and some lie between.", "The hybrid's gaps of these glasses can miss those of real films by about 2 eV either way. Silica's is 9.9 eV against a measured 8.9 (Afanas'ev and Stesmans, 2000), and MgO's barriers on GaN are 2.3 eV for holes and 0.1 for electrons, against a measured 1.2 and 2.8 (Supardan and colleagues, 2019)."], "quench_ps": 13.8, "partly_crystallised": false, "strongest_bragg_peak_of_the_cations": 0.294, "barriers_ev": {"electrons": 1.816, "holes": 1.299}, "r2scan_gap_at_one_k_point_ev": 2.227, "largest_force_left_ev_angstrom": 0.07, "structure_from_learned_potential": {"lattice_angstrom": [[9.567, 5.524, 0.0], [-9.567, 5.524, 0.0], [0.0, 0.0, 46.543]], "sites_fractional": [["Ga", 0.007, 0.5041, 0.6041], ["Ga", 0.1697, 0.8335, 0.6038], ["Ga", 0.0048, 0.9999, 0.6009], ["Ga", 0.1666, 0.3298, 0.6073], ["Ga", 0.3342, 0.6638, 0.6022], ["Ga", 0.3362, 0.1649, 0.6014], ["Ga", 0.4985, 0.4961, 0.6025], ["Ga", 0.6675, 0.8324, 0.6028], ["Ga", 0.5004, 0.9985, 0.6061], ["Ga", 0.669, 0.3336, 0.6015], ["Ga", 0.835, 0.6659, 0.5949], ["Ga", 0.8345, 0.1685, 0.6018], ["N", 0.1694, 0.6679, 0.5891], ["N", 0.3355, 0.9971, 0.589], ["N", 0.1696, 0.1685, 0.589], ["N", 0.3313, 0.4948, 0.5896], ["N", 0.5018, 0.8327, 0.5896], ["N", 0.5028, 0.3336, 0.5883], ["N", 0.6665, 0.6651, 0.5887], ["N", 0.8347, 0.9994, 0.5892], ["N", 0.6656, 0.1645, 0.5892], ["N", 0.8387, 0.5004, 0.5884], ["N", 0.0029, 0.8318, 0.5879], ["N", 0.0039, 0.3357, 0.5901], ["Ga", 0.1669, 0.6669, 0.5473], ["Ga", 0.3343, 0.9994, 0.5474], ["Ga", 0.1678, 0.1686, 0.5473], ["Ga", 0.3318, 0.4984, 0.5477], ["Ga", 0.4998, 0.8339, 0.5476], ["Ga", 0.5001, 0.3333, 0.5467], ["Ga", 0.6647, 0.6664, 0.5462], ["Ga", 0.8333, 0.0, 0.5471], ["Ga", 0.6656, 0.1651, 0.5473], ["Ga", 0.8344, 0.4982, 0.5461], ["Ga", 0.0026, 0.8349, 0.5459], ["Ga", 0.0017, 0.334, 0.5479], ["N", 0.0, 0.5, 0.5333], ["N", 0.1667, 0.8333, 0.5333], ["N", 0.0, 0.0, 0.5333], ["N", 0.1667, 0.3333, 0.5333], ["N", 0.3333, 0.6667, 0.5333], ["N", 0.3333, 0.1667, 0.5333], ["N", 0.5, 0.5, 0.5333], ["N", 0.6667, 0.8333, 0.5333], ["N", 0.5, 0.0, 0.5333], ["N", 0.6667, 0.3333, 0.5333], ["N", 0.8333, 0.6667, 0.5333], ["N", 0.8333, 0.1667, 0.5333], ["Ga", 0.0, 0.5, 0.4912], ["Ga", 0.1667, 0.8333, 0.4912], ["Ga", 0.0, 0.0, 0.4912], ["Ga", 0.1667, 0.3333, 0.4912], ["Ga", 0.3333, 0.6667, 0.4912], ["Ga", 0.3333, 0.1667, 0.4912], ["Ga", 0.5, 0.5, 0.4912], ["Ga", 0.6667, 0.8333, 0.4912], ["Ga", 0.5, 0.0, 0.4912], ["Ga", 0.6667, 0.3333, 0.4912], ["Ga", 0.8333, 0.6667, 0.4912], ["Ga", 0.8333, 0.1667, 0.4912], ["N", 0.1667, 0.6667, 0.4775], ["N", 0.3333, 1.0, 0.4775], ["N", 0.1667, 0.1667, 0.4775], ["N", 0.3333, 0.5, 0.4775], ["N", 0.5, 0.8333, 0.4775], ["N", 0.5, 0.3333, 0.4775], ["N", 0.6667, 0.6667, 0.4775], ["N", 0.8333, 1.0, 0.4775], ["N", 0.6667, 0.1667, 0.4775], ["N", 0.8333, 0.5, 0.4775], ["N", 0.0, 0.8333, 0.4775], ["N", 1.0, 0.3333, 0.4775], ["Ga", 0.1667, 0.6667, 0.4354], ["Ga", 0.3333, 1.0, 0.4354], ["Ga", 0.1667, 0.1667, 0.4354], ["Ga", 0.3333, 0.5, 0.4354], ["Ga", 0.5, 0.8333, 0.4354], ["Ga", 0.5, 0.3333, 0.4354], ["Ga", 0.6667, 0.6667, 0.4354], ["Ga", 0.8333, 1.0, 0.4354], ["Ga", 0.6667, 0.1667, 0.4354], ["Ga", 0.8333, 0.5, 0.4354], ["Ga", 0.0, 0.8333, 0.4354], ["Ga", 1.0, 0.3333, 0.4354], ["N", 0.0, 0.5, 0.4217], ["N", 0.1667, 0.8333, 0.4217], ["N", 0.0, 0.0, 0.4217], ["N", 0.1667, 0.3333, 0.4217], ["N", 0.3333, 0.6667, 0.4217], ["N", 0.3333, 0.1667, 0.4217], ["N", 0.5, 0.5, 0.4217], ["N", 0.6667, 0.8333, 0.4217], ["N", 0.5, 0.0, 0.4217], ["N", 0.6667, 0.3333, 0.4217], ["N", 0.8333, 0.6667, 0.4217], ["N", 0.8333, 0.1667, 0.4217], ["Ga", 0.0, 0.5, 0.3796], ["Ga", 0.1667, 0.8333, 0.3796], ["Ga", 0.0, 0.0, 0.3796], ["Ga", 0.1667, 0.3333, 0.3796], ["Ga", 0.3333, 0.6667, 0.3796], ["Ga", 0.3333, 0.1667, 0.3796], ["Ga", 0.5, 0.5, 0.3796], ["Ga", 0.6667, 0.8333, 0.3796], ["Ga", 0.5, 0.0, 0.3796], ["Ga", 0.6667, 0.3333, 0.3796], ["Ga", 0.8333, 0.6667, 0.3796], ["Ga", 0.8333, 0.1667, 0.3796], ["N", 0.1667, 0.6667, 0.3659], ["N", 0.3333, 1.0, 0.3659], ["N", 0.1667, 0.1667, 0.3659], ["N", 0.3333, 0.5, 0.3659], ["N", 0.5, 0.8333, 0.3659], ["N", 0.5, 0.3333, 0.3659], ["N", 0.6667, 0.6667, 0.3659], ["N", 0.8333, 1.0, 0.3659], ["N", 0.6667, 0.1667, 0.3659], ["N", 0.8333, 0.5, 0.3659], ["N", 0.0, 0.8333, 0.3659], ["N", 1.0, 0.3333, 0.3659], ["H", 0.3333, 1.0, 0.344], ["H", 0.1667, 0.1667, 0.344], ["H", 0.3333, 0.5, 0.344], ["H", 0.5, 0.8333, 0.344], ["H", 0.6667, 0.6667, 0.344], ["H", 0.6667, 0.1667, 0.344], ["H", 0.8333, 0.5, 0.344], ["H", 0.0, 0.8333, 0.344], ["H", 1.0, 0.3333, 0.344], ["Ga", 0.9995, 0.498, 0.9977], ["Ga", 0.1675, 0.8309, 0.9958], ["Ga", 0.997, 0.0031, 0.9988], ["Ga", 0.1653, 0.3324, 0.9996], ["Ga", 0.3315, 0.6657, 0.0003], ["Ga", 0.3251, 0.1552, 0.9998], ["Ga", 0.4981, 0.4988, 0.0], ["Ga", 0.6609, 0.8298, 0.0003], ["Ga", 0.5019, 0.9994, 0.998], ["Ga", 0.6623, 0.3333, 0.998], ["Ga", 0.8342, 0.6679, 0.0082], ["Ga", 0.8318, 0.1677, 0.0017], ["N", 0.1621, 0.6653, 0.0128], ["N", 0.3309, 0.9924, 0.0131], ["N", 0.1635, 0.1648, 0.0138], ["N", 0.3325, 0.4986, 0.0139], ["N", 0.4978, 0.832, 0.0142], ["N", 0.4943, 0.3283, 0.0127], ["N", 0.6653, 0.665, 0.0147], ["N", 0.8292, 0.9968, 0.014], ["N", 0.6649, 0.1705, 0.0138], ["N", 0.8321, 0.4983, 0.0133], ["N", 0.0027, 0.8363, 0.0126], ["N", 0.001, 0.3355, 0.0139], ["Ga", 0.1659, 0.6669, 0.0548], ["Ga", 0.3334, 0.9984, 0.0549], ["Ga", 0.1667, 0.167, 0.0555], ["Ga", 0.3329, 0.4998, 0.0556], ["Ga", 0.4994, 0.8337, 0.0556], ["Ga", 0.4993, 0.3322, 0.055], ["Ga", 0.6646, 0.6666, 0.0569], ["Ga", 0.833, 0.9995, 0.0556], ["Ga", 0.6657, 0.1668, 0.0554], ["Ga", 0.8333, 0.4971, 0.0561], ["Ga", 0.0037, 0.8366, 0.0559], ["Ga", 0.0009, 0.3342, 0.0556], ["N", 0.0, 0.5, 0.0696], ["N", 0.1667, 0.8333, 0.0696], ["N", 0.0, 0.0, 0.0696], ["N", 0.1667, 0.3333, 0.0696], ["N", 0.3333, 0.6667, 0.0696], ["N", 0.3333, 0.1667, 0.0696], ["N", 0.5, 0.5, 0.0696], ["N", 0.6667, 0.8333, 0.0696], ["N", 0.5, 0.0, 0.0696], ["N", 0.6667, 0.3333, 0.0696], ["N", 0.8333, 0.6667, 0.0696], ["N", 0.8333, 0.1667, 0.0696], ["Ga", 0.0, 0.5, 0.1116], ["Ga", 0.1667, 0.8333, 0.1116], ["Ga", 0.0, 0.0, 0.1116], ["Ga", 0.1667, 0.3333, 0.1116], ["Ga", 0.3333, 0.6667, 0.1116], ["Ga", 0.3333, 0.1667, 0.1116], ["Ga", 0.5, 0.5, 0.1116], ["Ga", 0.6667, 0.8333, 0.1116], ["Ga", 0.5, 0.0, 0.1116], ["Ga", 0.6667, 0.3333, 0.1116], ["Ga", 0.8333, 0.6667, 0.1116], ["Ga", 0.8333, 0.1667, 0.1116], ["N", 0.1667, 0.6667, 0.1254], ["N", 0.3333, 1.0, 0.1254], ["N", 0.1667, 0.1667, 0.1254], ["N", 0.3333, 0.5, 0.1254], ["N", 0.5, 0.8333, 0.1254], ["N", 0.5, 0.3333, 0.1254], ["N", 0.6667, 0.6667, 0.1254], ["N", 0.8333, 1.0, 0.1254], ["N", 0.6667, 0.1667, 0.1254], ["N", 0.8333, 0.5, 0.1254], ["N", 0.0, 0.8333, 0.1254], ["N", 1.0, 0.3333, 0.1254], ["Ga", 0.1667, 0.6667, 0.1674], ["Ga", 0.3333, 1.0, 0.1674], ["Ga", 0.1667, 0.1667, 0.1674], ["Ga", 0.3333, 0.5, 0.1674], ["Ga", 0.5, 0.8333, 0.1674], ["Ga", 0.5, 0.3333, 0.1674], ["Ga", 0.6667, 0.6667, 0.1674], ["Ga", 0.8333, 1.0, 0.1674], ["Ga", 0.6667, 0.1667, 0.1674], ["Ga", 0.8333, 0.5, 0.1674], ["Ga", 0.0, 0.8333, 0.1674], ["Ga", 1.0, 0.3333, 0.1674], ["N", 0.0, 0.5, 0.1812], ["N", 0.1667, 0.8333, 0.1812], ["N", 0.0, 0.0, 0.1812], ["N", 0.1667, 0.3333, 0.1812], ["N", 0.3333, 0.6667, 0.1812], ["N", 0.3333, 0.1667, 0.1812], ["N", 0.5, 0.5, 0.1812], ["N", 0.6667, 0.8333, 0.1812], ["N", 0.5, 0.0, 0.1812], ["N", 0.6667, 0.3333, 0.1812], ["N", 0.8333, 0.6667, 0.1812], ["N", 0.8333, 0.1667, 0.1812], ["Ga", 0.0, 0.5, 0.2232], ["Ga", 0.1667, 0.8333, 0.2232], ["Ga", 0.0, 0.0, 0.2232], ["Ga", 0.1667, 0.3333, 0.2232], ["Ga", 0.3333, 0.6667, 0.2232], ["Ga", 0.3333, 0.1667, 0.2232], ["Ga", 0.5, 0.5, 0.2232], ["Ga", 0.6667, 0.8333, 0.2232], ["Ga", 0.5, 0.0, 0.2232], ["Ga", 0.6667, 0.3333, 0.2232], ["Ga", 0.8333, 0.6667, 0.2232], ["Ga", 0.8333, 0.1667, 0.2232], ["N", 0.1667, 0.6667, 0.237], ["N", 0.3333, 1.0, 0.237], ["N", 0.1667, 0.1667, 0.237], ["N", 0.3333, 0.5, 0.237], ["N", 0.5, 0.8333, 0.237], ["N", 0.5, 0.3333, 0.237], ["N", 0.6667, 0.6667, 0.237], ["N", 0.8333, 1.0, 0.237], ["N", 0.6667, 0.1667, 0.237], ["N", 0.8333, 0.5, 0.237], ["N", 0.0, 0.8333, 0.237], ["N", 1.0, 0.3333, 0.237], ["H", 0.3333, 1.0, 0.2589], ["H", 0.1667, 0.1667, 0.2589], ["H", 0.3333, 0.5, 0.2589], ["H", 0.5, 0.8333, 0.2589], ["H", 0.6667, 0.6667, 0.2589], ["H", 0.6667, 0.1667, 0.2589], ["H", 0.8333, 0.5, 0.2589], ["H", 0.0, 0.8333, 0.2589], ["H", 1.0, 0.3333, 0.2589], ["Y", 0.9647, 0.2223, 0.8099], ["O", 0.8612, 0.4242, 0.7123], ["O", 0.3381, 0.6131, 0.8504], ["O", 0.0069, 0.9821, 0.6398], ["O", 0.3072, 0.2224, 0.7615], ["Y", 0.3333, 0.6165, 0.803], ["Y", 0.3263, 0.2945, 0.807], ["O", 0.3038, 0.1231, 0.9608], ["O", 0.4392, 0.3831, 0.8475], ["O", 0.5331, 0.0492, 0.7998], ["O", 0.8157, 0.4669, 0.9019], ["O", 0.6249, 0.2541, 0.8346], ["Y", 0.4227, 0.1887, 0.8646], ["O", 0.2228, 0.9751, 0.8851], ["O", 0.6297, 0.229, 0.6929], ["Y", 0.2709, 0.8063, 0.8632], ["Y", 0.2139, 0.0275, 0.7392], ["O", 0.0278, 0.2458, 0.7245], ["O", 0.9491, 0.3618, 0.8482], ["O", 0.7518, 0.7479, 0.7755], ["O", 0.5453, 0.5134, 0.9063], ["O", 0.8938, 0.0053, 0.7533], ["Y", 0.1702, 0.6521, 0.9318], ["Y", 0.4679, 0.3975, 0.7381], ["O", 0.8909, 0.5508, 0.8069], ["Y", 0.4947, 0.9986, 0.6887], ["O", 0.4069, 0.5153, 0.7049], ["O", 0.0723, 0.7774, 0.8394], ["O", 0.5288, 0.0084, 0.96], ["O", 0.8362, 0.1697, 0.6417], ["O", 0.873, 0.2995, 0.7779], ["Y", 0.8026, 0.9916, 0.939], ["Y", 0.5381, 0.5937, 0.8619], ["Y", 0.8501, 0.0027, 0.6615], ["O", 0.1755, 0.3319, 0.9604], ["Y", 0.4279, 0.3093, 0.9365], ["O", 0.9871, 0.4943, 0.958], ["Y", 0.1547, 0.4355, 0.8682], ["O", 0.784, 0.6972, 0.8651], ["O", 0.428, 0.7816, 0.6951], ["Si", 0.1586, 0.324, 0.9264], ["O", 0.5022, 0.9913, 0.645], ["Si", 0.9, 0.8977, 0.7769], ["O", 0.0087, 0.2827, 0.9106], ["O", 0.4579, 0.8158, 0.7692], ["Si", 0.5991, 0.0941, 0.8326], ["O", 0.6531, 0.81, 0.961], ["O", 0.7411, 0.0865, 0.8336], ["Si", 0.9254, 0.0762, 0.7219], ["Si", 0.6004, 0.6202, 0.7856], ["Si", 0.8076, 0.8054, 0.891], ["O", 0.3494, 0.1635, 0.6405], ["Y", 0.8677, 0.1442, 0.8734], ["O", 0.0172, 0.0279, 0.7012], ["Y", 0.7328, 0.5574, 0.93], ["O", 0.5189, 0.5126, 0.9609], ["O", 0.3071, 0.8036, 0.8127], ["O", 0.0671, 0.198, 0.8499], ["O", 0.881, 0.7787, 0.919], ["O", 0.9869, 0.0031, 0.9594], ["Si", 0.405, 0.9078, 0.786], ["O", 0.1043, 0.6061, 0.8822], ["Y", 0.0713, 0.9835, 0.8485], ["Y", 0.0105, 0.4212, 0.7436], ["Y", 0.2, 0.3434, 0.6906], ["O", 0.9433, 0.9839, 0.8068], ["Y", 0.4961, 0.0126, 0.9168], ["O", 0.6716, 0.3652, 0.9583], ["Y", 0.497, 0.6631, 0.6668], ["O", 0.6267, 0.3086, 0.7477], ["O", 0.3286, 0.6511, 0.6417], ["O", 0.1625, 0.833, 0.6431], ["Y", 0.8197, 0.313, 0.9336], ["O", 0.7225, 0.1027, 0.9085], ["O", 0.6767, 0.8223, 0.6428], ["O", 0.6889, 0.3582, 0.6404], ["O", 0.9154, 0.9716, 0.8847], ["O", 0.2689, 0.1042, 0.8283], ["O", 0.1508, 0.8192, 0.9556], ["O", 0.1902, 0.3848, 0.802], ["O", 0.3658, 0.7928, 0.9064], ["Y", 0.0845, 0.7341, 0.7936], ["O", 0.3249, 0.6601, 0.9614], ["Y", 0.5079, 0.3328, 0.666], ["O", 0.0115, 0.5175, 0.644], ["Y", 0.1828, 0.0185, 0.6672], ["O", 0.4695, 0.5821, 0.7626], ["O", 0.1566, 0.3116, 0.6465], ["Y", 0.1311, 0.9826, 0.9306], ["O", 0.2979, 0.9324, 0.7669], ["O", 0.4993, 0.2082, 0.9077], ["O", 0.2166, 0.2231, 0.9141], ["O", 0.5501, 0.6553, 0.815], ["O", 0.171, 0.605, 0.7664], ["Si", 0.6942, 0.357, 0.7166], ["Y", 0.4784, 0.6591, 0.9322], ["O", 0.1613, 0.5269, 0.7048], ["Y", 0.7198, 0.3594, 0.7927], ["O", 0.6578, 0.7949, 0.8987], ["Y", 0.1939, 0.6855, 0.6694], ["O", 0.8407, 0.1709, 0.963], ["O", 0.5039, 0.4982, 0.642], ["O", 0.258, 0.4834, 0.9131], ["O", 0.4856, 0.0117, 0.8579], ["O", 0.5833, 0.4643, 0.7857], ["O", 0.273, 0.9364, 0.6998], ["Y", 0.8413, 0.3396, 0.6651], ["O", 0.0223, 0.8662, 0.7659], ["Y", 0.3547, 0.6596, 0.7337], ["Y", 0.9109, 0.5517, 0.8585], ["O", 0.6384, 0.4591, 0.7046], ["O", 0.7855, 0.0404, 0.7038], ["O", 0.3227, 0.2283, 0.6994]]}, "structure_after_r2scan": {"lattice_angstrom": [[9.567, 5.524, 0.0], [-9.567, 5.524, 0.0], [0.0, 0.0, 46.543]], "sites_fractional": [["Ga", 0.0051, 0.5042, 0.6046], ["Ga", 0.169, 0.836, 0.6043], ["Ga", 0.0033, 0.0005, 0.6011], ["Ga", 0.1659, 0.3302, 0.6076], ["Ga", 0.3328, 0.6646, 0.6025], ["Ga", 0.3361, 0.1665, 0.6023], ["Ga", 0.4979, 0.4987, 0.6031], ["Ga", 0.6672, 0.8342, 0.6032], ["Ga", 0.5001, 0.9997, 0.6056], ["Ga", 0.6677, 0.3351, 0.6023], ["Ga", 0.8347, 0.6668, 0.5955], ["Ga", 0.834, 0.1716, 0.6014], ["N", 0.168, 0.6693, 0.5896], ["N", 0.3349, 0.9992, 0.5893], ["N", 0.1692, 0.1689, 0.5893], ["N", 0.3306, 0.4961, 0.5898], ["N", 0.501, 0.833, 0.5897], ["N", 0.5019, 0.3356, 0.5888], ["N", 0.6665, 0.6668, 0.5891], ["N", 0.8338, 0.0014, 0.5893], ["N", 0.6647, 0.1669, 0.5891], ["N", 0.8376, 0.501, 0.5887], ["N", 0.0023, 0.8329, 0.5881], ["N", 0.0046, 0.3377, 0.59], ["Ga", 0.1667, 0.6672, 0.5476], ["Ga", 0.3341, 0.9998, 0.5476], ["Ga", 0.1679, 0.1688, 0.5476], ["Ga", 0.3317, 0.4985, 0.5479], ["Ga", 0.4997, 0.8339, 0.5477], ["Ga", 0.5, 0.3335, 0.5471], ["Ga", 0.6646, 0.6666, 0.5464], ["Ga", 0.8331, 0.0003, 0.5472], ["Ga", 0.6654, 0.1657, 0.5474], ["Ga", 0.8343, 0.4982, 0.5464], ["Ga", 0.0025, 0.8349, 0.5461], ["Ga", 0.0022, 0.3346, 0.548], ["N", 0.0, 0.5, 0.5333], ["N", 0.1667, 0.8333, 0.5333], ["N", 0.0, 0.0, 0.5333], ["N", 0.1667, 0.3333, 0.5333], ["N", 0.3333, 0.6667, 0.5333], ["N", 0.3333, 0.1667, 0.5333], ["N", 0.5, 0.5, 0.5333], ["N", 0.6667, 0.8333, 0.5333], ["N", 0.5, 0.0, 0.5333], ["N", 0.6667, 0.3333, 0.5333], ["N", 0.8333, 0.6667, 0.5333], ["N", 0.8333, 0.1667, 0.5333], ["Ga", 0.0, 0.5, 0.4912], ["Ga", 0.1667, 0.8333, 0.4912], ["Ga", 0.0, 0.0, 0.4912], ["Ga", 0.1667, 0.3333, 0.4912], ["Ga", 0.3333, 0.6667, 0.4912], ["Ga", 0.3333, 0.1667, 0.4912], ["Ga", 0.5, 0.5, 0.4912], ["Ga", 0.6667, 0.8333, 0.4912], ["Ga", 0.5, 0.0, 0.4912], ["Ga", 0.6667, 0.3333, 0.4912], ["Ga", 0.8333, 0.6667, 0.4912], ["Ga", 0.8333, 0.1667, 0.4912], ["N", 0.1667, 0.6667, 0.4775], ["N", 0.3333, 1.0, 0.4775], ["N", 0.1667, 0.1667, 0.4775], ["N", 0.3333, 0.5, 0.4775], ["N", 0.5, 0.8333, 0.4775], ["N", 0.5, 0.3333, 0.4775], ["N", 0.6667, 0.6667, 0.4775], ["N", 0.8333, 1.0, 0.4775], ["N", 0.6667, 0.1667, 0.4775], ["N", 0.8333, 0.5, 0.4775], ["N", 0.0, 0.8333, 0.4775], ["N", 1.0, 0.3333, 0.4775], ["Ga", 0.1667, 0.6667, 0.4354], ["Ga", 0.3333, 1.0, 0.4354], ["Ga", 0.1667, 0.1667, 0.4354], ["Ga", 0.3333, 0.5, 0.4354], ["Ga", 0.5, 0.8333, 0.4354], ["Ga", 0.5, 0.3333, 0.4354], ["Ga", 0.6667, 0.6667, 0.4354], ["Ga", 0.8333, 1.0, 0.4354], ["Ga", 0.6667, 0.1667, 0.4354], ["Ga", 0.8333, 0.5, 0.4354], ["Ga", 0.0, 0.8333, 0.4354], ["Ga", 1.0, 0.3333, 0.4354], ["N", 0.0, 0.5, 0.4217], ["N", 0.1667, 0.8333, 0.4217], ["N", 0.0, 0.0, 0.4217], ["N", 0.1667, 0.3333, 0.4217], ["N", 0.3333, 0.6667, 0.4217], ["N", 0.3333, 0.1667, 0.4217], ["N", 0.5, 0.5, 0.4217], ["N", 0.6667, 0.8333, 0.4217], ["N", 0.5, 0.0, 0.4217], ["N", 0.6667, 0.3333, 0.4217], ["N", 0.8333, 0.6667, 0.4217], ["N", 0.8333, 0.1667, 0.4217], ["Ga", 0.0, 0.5, 0.3796], ["Ga", 0.1667, 0.8333, 0.3796], ["Ga", 0.0, 0.0, 0.3796], ["Ga", 0.1667, 0.3333, 0.3796], ["Ga", 0.3333, 0.6667, 0.3796], ["Ga", 0.3333, 0.1667, 0.3796], ["Ga", 0.5, 0.5, 0.3796], ["Ga", 0.6667, 0.8333, 0.3796], ["Ga", 0.5, 0.0, 0.3796], ["Ga", 0.6667, 0.3333, 0.3796], ["Ga", 0.8333, 0.6667, 0.3796], ["Ga", 0.8333, 0.1667, 0.3796], ["N", 0.1667, 0.6667, 0.3659], ["N", 0.3333, 1.0, 0.3659], ["N", 0.1667, 0.1667, 0.3659], ["N", 0.3333, 0.5, 0.3659], ["N", 0.5, 0.8333, 0.3659], ["N", 0.5, 0.3333, 0.3659], ["N", 0.6667, 0.6667, 0.3659], ["N", 0.8333, 1.0, 0.3659], ["N", 0.6667, 0.1667, 0.3659], ["N", 0.8333, 0.5, 0.3659], ["N", 0.0, 0.8333, 0.3659], ["N", 1.0, 0.3333, 0.3659], ["H", 0.3333, 1.0, 0.344], ["H", 0.1667, 0.1667, 0.344], ["H", 0.3333, 0.5, 0.344], ["H", 0.5, 0.8333, 0.344], ["H", 0.6667, 0.6667, 0.344], ["H", 0.6667, 0.1667, 0.344], ["H", 0.8333, 0.5, 0.344], ["H", 0.0, 0.8333, 0.344], ["H", 1.0, 0.3333, 0.344], ["Ga", 0.0009, 0.499, 0.9979], ["Ga", 0.1677, 0.8311, 0.9962], ["Ga", 0.9976, 0.0033, 0.9992], ["Ga", 0.1667, 0.3335, 0.999], ["Ga", 0.3319, 0.6665, 1.0], ["Ga", 0.325, 0.1554, 0.0004], ["Ga", 0.4994, 0.5, 0.0], ["Ga", 0.6612, 0.8309, 0.0005], ["Ga", 0.502, 0.0005, 0.9979], ["Ga", 0.6635, 0.3334, 0.998], ["Ga", 0.835, 0.6685, 0.0082], ["Ga", 0.8327, 0.1679, 0.0019], ["N", 0.1634, 0.666, 0.0129], ["N", 0.3313, 0.9929, 0.0133], ["N", 0.1638, 0.1664, 0.0138], ["N", 0.3334, 0.4994, 0.0137], ["N", 0.4978, 0.8329, 0.0141], ["N", 0.4953, 0.329, 0.0126], ["N", 0.6661, 0.666, 0.0147], ["N", 0.8297, 0.9972, 0.0141], ["N", 0.6658, 0.1707, 0.0137], ["N", 0.833, 0.4989, 0.0133], ["N", 0.0036, 0.8369, 0.0129], ["N", 0.0027, 0.336, 0.0137], ["Ga", 0.1662, 0.667, 0.0548], ["Ga", 0.3335, 0.9983, 0.0549], ["Ga", 0.1666, 0.1675, 0.0555], ["Ga", 0.3327, 0.4998, 0.0554], ["Ga", 0.4992, 0.8338, 0.0555], ["Ga", 0.4993, 0.3323, 0.055], ["Ga", 0.6646, 0.6667, 0.0568], ["Ga", 0.8329, 0.9996, 0.0557], ["Ga", 0.6656, 0.1667, 0.0553], ["Ga", 0.8334, 0.4971, 0.056], ["Ga", 0.0038, 0.8367, 0.0559], ["Ga", 0.0012, 0.3342, 0.0554], ["N", 0.0, 0.5, 0.0696], ["N", 0.1667, 0.8333, 0.0696], ["N", 0.0, 0.0, 0.0696], ["N", 0.1667, 0.3333, 0.0696], ["N", 0.3333, 0.6667, 0.0696], ["N", 0.3333, 0.1667, 0.0696], ["N", 0.5, 0.5, 0.0696], ["N", 0.6667, 0.8333, 0.0696], ["N", 0.5, 0.0, 0.0696], ["N", 0.6667, 0.3333, 0.0696], ["N", 0.8333, 0.6667, 0.0696], ["N", 0.8333, 0.1667, 0.0696], ["Ga", 0.0, 0.5, 0.1116], ["Ga", 0.1667, 0.8333, 0.1116], ["Ga", 0.0, 0.0, 0.1116], ["Ga", 0.1667, 0.3333, 0.1116], ["Ga", 0.3333, 0.6667, 0.1116], ["Ga", 0.3333, 0.1667, 0.1116], ["Ga", 0.5, 0.5, 0.1116], ["Ga", 0.6667, 0.8333, 0.1116], ["Ga", 0.5, 0.0, 0.1116], ["Ga", 0.6667, 0.3333, 0.1116], ["Ga", 0.8333, 0.6667, 0.1116], ["Ga", 0.8333, 0.1667, 0.1116], ["N", 0.1667, 0.6667, 0.1254], ["N", 0.3333, 1.0, 0.1254], ["N", 0.1667, 0.1667, 0.1254], ["N", 0.3333, 0.5, 0.1254], ["N", 0.5, 0.8333, 0.1254], ["N", 0.5, 0.3333, 0.1254], ["N", 0.6667, 0.6667, 0.1254], ["N", 0.8333, 1.0, 0.1254], ["N", 0.6667, 0.1667, 0.1254], ["N", 0.8333, 0.5, 0.1254], ["N", 0.0, 0.8333, 0.1254], ["N", 1.0, 0.3333, 0.1254], ["Ga", 0.1667, 0.6667, 0.1674], ["Ga", 0.3333, 1.0, 0.1674], ["Ga", 0.1667, 0.1667, 0.1674], ["Ga", 0.3333, 0.5, 0.1674], ["Ga", 0.5, 0.8333, 0.1674], ["Ga", 0.5, 0.3333, 0.1674], ["Ga", 0.6667, 0.6667, 0.1674], ["Ga", 0.8333, 1.0, 0.1674], ["Ga", 0.6667, 0.1667, 0.1674], ["Ga", 0.8333, 0.5, 0.1674], ["Ga", 0.0, 0.8333, 0.1674], ["Ga", 1.0, 0.3333, 0.1674], ["N", 0.0, 0.5, 0.1812], ["N", 0.1667, 0.8333, 0.1812], ["N", 0.0, 0.0, 0.1812], ["N", 0.1667, 0.3333, 0.1812], ["N", 0.3333, 0.6667, 0.1812], ["N", 0.3333, 0.1667, 0.1812], ["N", 0.5, 0.5, 0.1812], ["N", 0.6667, 0.8333, 0.1812], ["N", 0.5, 0.0, 0.1812], ["N", 0.6667, 0.3333, 0.1812], ["N", 0.8333, 0.6667, 0.1812], ["N", 0.8333, 0.1667, 0.1812], ["Ga", 0.0, 0.5, 0.2232], ["Ga", 0.1667, 0.8333, 0.2232], ["Ga", 0.0, 0.0, 0.2232], ["Ga", 0.1667, 0.3333, 0.2232], ["Ga", 0.3333, 0.6667, 0.2232], ["Ga", 0.3333, 0.1667, 0.2232], ["Ga", 0.5, 0.5, 0.2232], ["Ga", 0.6667, 0.8333, 0.2232], ["Ga", 0.5, 0.0, 0.2232], ["Ga", 0.6667, 0.3333, 0.2232], ["Ga", 0.8333, 0.6667, 0.2232], ["Ga", 0.8333, 0.1667, 0.2232], ["N", 0.1667, 0.6667, 0.237], ["N", 0.3333, 1.0, 0.237], ["N", 0.1667, 0.1667, 0.237], ["N", 0.3333, 0.5, 0.237], ["N", 0.5, 0.8333, 0.237], ["N", 0.5, 0.3333, 0.237], ["N", 0.6667, 0.6667, 0.237], ["N", 0.8333, 1.0, 0.237], ["N", 0.6667, 0.1667, 0.237], ["N", 0.8333, 0.5, 0.237], ["N", 0.0, 0.8333, 0.237], ["N", 1.0, 0.3333, 0.237], ["H", 0.3333, 1.0, 0.2589], ["H", 0.1667, 0.1667, 0.2589], ["H", 0.3333, 0.5, 0.2589], ["H", 0.5, 0.8333, 0.2589], ["H", 0.6667, 0.6667, 0.2589], ["H", 0.6667, 0.1667, 0.2589], ["H", 0.8333, 0.5, 0.2589], ["H", 0.0, 0.8333, 0.2589], ["H", 1.0, 0.3333, 0.2589], ["Y", 0.9481, 0.2348, 0.8106], ["O", 0.85, 0.4238, 0.7141], ["O", 0.35, 0.6334, 0.8511], ["O", 0.0004, 0.9826, 0.6399], ["O", 0.2985, 0.2399, 0.7652], ["Y", 0.3422, 0.6315, 0.8037], ["Y", 0.2629, 0.2664, 0.812], ["O", 0.3005, 0.1236, 0.9616], ["O", 0.4074, 0.3816, 0.847], ["O", 0.5332, 0.0628, 0.8014], ["O", 0.8222, 0.4673, 0.9018], ["O", 0.6253, 0.2696, 0.8359], ["Y", 0.4136, 0.1962, 0.8657], ["O", 0.2104, 0.9704, 0.886], ["O", 0.6198, 0.2336, 0.6928], ["Y", 0.2731, 0.8102, 0.8633], ["Y", 0.2207, 0.0482, 0.7405], ["O", 0.0415, 0.2668, 0.7268], ["O", 0.9482, 0.3605, 0.8499], ["O", 0.7547, 0.7797, 0.7762], ["O", 0.5458, 0.5086, 0.9053], ["O", 0.8912, 0.0189, 0.7507], ["Y", 0.1712, 0.6538, 0.9311], ["Y", 0.4648, 0.4094, 0.7406], ["O", 0.8951, 0.5525, 0.8066], ["Y", 0.4828, 0.0055, 0.6877], ["O", 0.4061, 0.5279, 0.7061], ["O", 0.0697, 0.7751, 0.8396], ["O", 0.5241, 0.0122, 0.9598], ["O", 0.8346, 0.1779, 0.641], ["O", 0.8652, 0.3078, 0.7774], ["Y", 0.805, 0.9909, 0.939], ["Y", 0.5362, 0.5965, 0.8616], ["Y", 0.8489, 0.0133, 0.6613], ["O", 0.1832, 0.336, 0.9597], ["Y", 0.4265, 0.3085, 0.9374], ["O", 0.9915, 0.4953, 0.9583], ["Y", 0.1657, 0.4422, 0.8655], ["O", 0.7869, 0.7037, 0.865], ["O", 0.4252, 0.7921, 0.6951], ["Si", 0.165, 0.3281, 0.9254], ["O", 0.5014, 0.9945, 0.6444], ["Si", 0.9061, 0.9227, 0.7757], ["O", 0.014, 0.2872, 0.9106], ["O", 0.4606, 0.833, 0.7692], ["Si", 0.5974, 0.1085, 0.8343], ["O", 0.651, 0.8138, 0.9612], ["O", 0.7375, 0.097, 0.8357], ["Si", 0.9307, 0.102, 0.7208], ["Si", 0.6102, 0.6411, 0.7849], ["Si", 0.8038, 0.8051, 0.8917], ["O", 0.3488, 0.169, 0.6416], ["Y", 0.8758, 0.15, 0.8741], ["O", 0.0155, 0.0495, 0.6994], ["Y", 0.7317, 0.5518, 0.9291], ["O", 0.5222, 0.5144, 0.9608], ["O", 0.3084, 0.8143, 0.8128], ["O", 0.0747, 0.1992, 0.8484], ["O", 0.8721, 0.7753, 0.9201], ["O", 0.9863, 0.0013, 0.96], ["Si", 0.4066, 0.9225, 0.7867], ["O", 0.109, 0.6066, 0.8813], ["Y", 0.0644, 0.971, 0.851], ["Y", 0.0092, 0.4354, 0.7443], ["Y", 0.2016, 0.3558, 0.691], ["O", 0.9566, 0.0171, 0.8045], ["Y", 0.5028, 0.0175, 0.916], ["O", 0.6747, 0.3645, 0.9583], ["Y", 0.4954, 0.6729, 0.6674], ["O", 0.607, 0.2985, 0.7479], ["O", 0.3242, 0.6524, 0.6421], ["O", 0.1618, 0.8401, 0.6437], ["Y", 0.8272, 0.3152, 0.9338], ["O", 0.7288, 0.1056, 0.9087], ["O", 0.6755, 0.8285, 0.6433], ["O", 0.6848, 0.362, 0.6412], ["O", 0.9136, 0.9728, 0.8867], ["O", 0.2612, 0.0912, 0.8307], ["O", 0.1479, 0.8167, 0.9562], ["O", 0.1763, 0.4101, 0.8082], ["O", 0.364, 0.7993, 0.9066], ["Y", 0.0835, 0.7426, 0.7936], ["O", 0.3244, 0.6593, 0.9611], ["Y", 0.5049, 0.3417, 0.6671], ["O", 0.005, 0.5166, 0.6446], ["Y", 0.1771, 0.0278, 0.6678], ["O", 0.4704, 0.5982, 0.764], ["O", 0.1558, 0.3103, 0.6469], ["Y", 0.1323, 0.9821, 0.9314], ["O", 0.3012, 0.9507, 0.7679], ["O", 0.4919, 0.2054, 0.9081], ["O", 0.2201, 0.2241, 0.9136], ["O", 0.5576, 0.6605, 0.8156], ["O", 0.1732, 0.6182, 0.7663], ["Si", 0.6822, 0.3564, 0.7177], ["Y", 0.4797, 0.6586, 0.9325], ["O", 0.1579, 0.5374, 0.7051], ["Y", 0.7112, 0.3675, 0.7921], ["O", 0.653, 0.7933, 0.8987], ["Y", 0.1867, 0.6867, 0.6691], ["O", 0.8411, 0.1693, 0.9632], ["O", 0.5016, 0.5064, 0.6427], ["O", 0.2651, 0.4859, 0.9116], ["O", 0.4839, 0.0245, 0.8594], ["O", 0.6188, 0.501, 0.7805], ["O", 0.2679, 0.9498, 0.7007], ["Y", 0.8335, 0.3383, 0.6664], ["O", 0.025, 0.8837, 0.7659], ["Y", 0.3547, 0.6742, 0.7343], ["Y", 0.9139, 0.5487, 0.8581], ["O", 0.6317, 0.4636, 0.7062], ["O", 0.7989, 0.0843, 0.702], ["O", 0.32, 0.2383, 0.7013]]}, "definitions": "The barrier for holes is the channel's valence edge less the insulator's, and that for electrons is the insulator's conduction edge less the channel's. By our own rule, the glass's valence edge passes over one filled level for every 20 anions, which in oxides usually puts it 0.2 to 0.7 eV under the highest, and with nitrogen can put it further. Its conduction edge passes over up to as many empty levels that are spread over fewer than ten atoms.", "run_times": ["r²SCAN and HSE06 on the channel's crystal (4 atoms): 11 s on 16 vCPUs (Intel Xeon).", "melt, quench and vibrations of the glass with PET-MAD, 6 runs (104 atoms): 2,905 to 3,006 s each on 4 vCPUs (AMD EPYC).", "r²SCAN relaxation of the glass in the DFT code, 6 runs (104 atoms): 149 to 583 s each on 16 vCPUs (AMD EPYC, Intel Xeon).", "levels of the glass in the DFT code, once with HSE06 and twice with dielectric-dependent PBE0, 6 runs (104 atoms): 224 to 432 s each on 16 vCPUs (AMD EPYC, Intel Xeon).", "melt and quench of the insulator on the channel with PET-MAD, 10 runs (281 atoms): 1,035 to 2,093 s each on 16 vCPUs (AMD EPYC).", "r²SCAN relaxation of the stack in the DFT code, 10 runs (371 atoms): 319 to 1,442 s each on 16 vCPUs (AMD EPYC, Intel Xeon)."]}